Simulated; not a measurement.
{"material": "amorphous Sb₃₀Ge₉Se₆₁", "nominal_atomic_percent": {"Ge": 9.0, "Sb": 30.0, "Se": 61.0}, "how_its_cells_were_made": "A learned potential (a NEP) cooled 6 melts of about 100 atoms (starting temperature 1200 K) at 0.7 K/ps, under 0.3 GPa, and another, PET-MAD, annealed them. VASP, in r²SCAN+rVV10 without spin, then relaxed each glass's atoms and volume at 0 K. The melts were cooled under a load, which was chosen to bring six trial glasses near their measured densities. So fast a quench leaves more disorder than a real glass has, and the composition may really crystallise or unmix.", "cell": "Number 5 of 6. One cell's values scatter about the glass's.", "atoms_in_the_cell": {"Ge": 9, "Sb": 30, "Se": 61}, "structure": {"method": "A learned potential's quench, last relaxed in r²SCAN+rVV10 by our DFT code.", "cubic_cell_side_angstrom": 14.518, "positions_angstrom": {"Ge": [[4.61, 14.2, 1.7], [3.89, 2.43, 6.88], [13.82, 3.63, 0.86], [2.81, 2.24, 0.08], [8.69, 4.7, 7.36], [12.12, 10.01, 9.01], [12.92, 10.02, 0.48], [7.98, 2.23, 12.17], [7.0, 5.72, 4.4]], "Sb": [[9.38, 5.55, 11.29], [6.52, 11.34, 10.52], [14.31, 12.67, 11.26], [0.03, 3.88, 11.77], [10.72, 1.93, 0.29], [12.83, 1.25, 3.63], [2.21, 10.1, 4.83], [2.69, 11.72, 8.97], [3.69, 13.61, 5.64], [7.13, 4.66, 0.61], [9.35, 8.03, 14.39], [2.14, 5.71, 8.37], [8.06, 9.9, 3.39], [9.28, 1.77, 5.79], [5.63, 8.31, 5.98], [10.67, 14.28, 11.48], [2.36, 7.63, 14.03], [11.05, 12.65, 2.45], [13.62, 7.97, 12.0], [7.82, 12.26, 1.62], [13.91, 2.92, 8.15], [3.93, 8.26, 10.52], [2.23, 11.43, 0.24], [13.52, 7.58, 3.54], [0.71, 4.2, 4.43], [5.95, 10.75, 0.02], [6.62, 0.79, 8.34], [11.47, 12.8, 6.32], [3.98, 0.33, 12.12], [8.99, 10.38, 7.84]], "Se": [[2.08, 0.98, 6.44], [4.15, 11.55, 11.43], [13.86, 4.96, 6.5], [2.78, 12.87, 2.39], [1.22, 9.47, 12.54], [1.76, 0.37, 13.63], [6.47, 4.92, 6.63], [3.94, 1.92, 2.13], [10.31, 2.34, 11.66], [7.1, 4.28, 11.41], [12.9, 4.45, 2.86], [5.01, 6.88, 3.87], [6.23, 8.96, 9.53], [10.13, 14.03, 14.0], [12.69, 4.28, 9.97], [11.29, 9.67, 6.79], [4.82, 12.79, 7.91], [13.23, 12.12, 8.95], [1.59, 4.21, 0.61], [1.49, 12.17, 6.28], [7.78, 2.14, 0.09], [1.6, 13.94, 9.82], [11.66, 0.98, 6.4], [8.19, 7.68, 12.1], [9.58, 5.52, 0.57], [10.1, 4.21, 5.51], [13.47, 1.25, 0.89], [9.38, 6.45, 8.79], [4.74, 7.72, 12.92], [6.47, 13.88, 3.13], [3.15, 8.71, 6.82], [1.39, 6.59, 3.73], [1.17, 6.18, 11.42], [4.46, 5.94, 9.45], [4.26, 2.88, 12.85], [5.51, 13.8, 14.07], [1.72, 3.27, 9.28], [2.94, 9.29, 1.49], [8.73, 7.23, 4.72], [7.07, 8.47, 1.24], [3.24, 4.6, 6.12], [8.81, 2.47, 8.36], [9.55, 12.55, 4.59], [14.19, 9.7, 4.86], [13.69, 8.3, 9.42], [10.07, 9.85, 10.18], [14.33, 11.82, 1.07], [13.18, 0.46, 11.54], [13.24, 13.2, 3.88], [5.69, 1.42, 5.72], [7.08, 0.32, 11.16], [10.33, 1.2, 2.86], [7.82, 11.03, 12.8], [4.74, 2.34, 9.11], [5.89, 10.55, 4.64], [12.02, 10.27, 12.83], [12.69, 4.62, 13.56], [9.38, 12.95, 8.02], [7.12, 3.77, 3.06], [11.28, 10.02, 2.24], [13.76, 7.83, 0.88]]}}, "density": {"method": "The volume that VASP's r²SCAN+rVV10 gave after the learned potential's quench.", "known_error": "It was about 4% under the measured density in 32 chalcogenide glasses and films.", "g_per_cm3": 4.95}, "thermal_conductivity": {"method": "Calculated by the harmonic theory of Allen and Feldman, in r²SCAN+rVV10 without spin, by our plane-wave PAW DFT code. That relaxed the cell's atoms again at its volume, to 0.003 eV/Å, and found its force constants by perturbation theory, at 300 eV and Γ. They were interpolated to 4×4×4 wavevectors, with the long-ranged forces of the Born charges. A mode's diffusivity sums its couplings to the others by the heat flux, and we gave that sum's delta function a Gaussian's standard deviation of 0.35 meV, which is four spacings of the lower half of the modes. The modes have Bose–Einstein statistics, and the structure is frozen at every temperature. Anharmonicity, the long free paths of sound waves, any electrons' heat and a film's interfaces are left out.", "known_error": "It usually reads low, and it failed its check on changes. For about 35 chalcogenide glasses and films at room temperature, it gave a median of about 0.75 of the measured value, and 0.6 to 1.15 for eight in ten. Most bulk selenides read about 0.7, as did Ge₂Sb₂Te₅, the best-measured film, while one laboratory's films and two Te-rich glasses mostly read high. It followed the changes among bulk Ge–Ga–Se glasses, but among like tellurides it did worse than assuming none. Other temperatures are unchecked, and many such glasses soften or crystallise below 600 K.", "at_300_k_w_per_m_k": 0.154, "along_x_y_and_z_at_300_k_w_per_m_k": [0.13, 0.155, 0.176], "by_temperature_w_per_m_k": {"100 K": 0.138, "150 K": 0.147, "200 K": 0.151, "250 K": 0.153, "300 K": 0.154, "400 K": 0.155, "500 K": 0.155, "600 K": 0.156}}, "dielectric_response": {"method": "Perturbation theory in r²SCAN+rVV10 by our DFT code, on one shifted k-point, with the ions' part from the harmonic modes at Γ. One soft mode can dominate that part in a cell.", "known_error": "These weren't checked against measurements, and defect levels in a quenched cell's gap can inflate them. In 99 chalcogenide cells the electronic constant was a median 6% above that of a method in VASP, and the static one 9%. In this cell, the program warned that the k-points may be too few for this response.", "electronic_dielectric_constant": 9.23, "static_dielectric_constant": 19.9, "mean_born_charges_e": {"Ge": 2.65, "Sb": 2.87, "Se": -1.8}}, "run_times": ["r²SCAN+rVV10 relaxation, perturbation theory with a field and Allen–Feldman sums in our DFT code (100 atoms): 911 s on 16 vCPUs (AMD EPYC)."]}